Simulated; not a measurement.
{"material": "amorphous Al₀.₆Si₀.₄O₁.₂₄N₀.₃₁ on 4H-SiC", "family": "amorphous insulators on GaN and silicon carbide", "design": {"channel": "4H-SiC", "host": "Al", "guest": "Si", "share": 0.4, "nitrogen": 0.2}, "what": "one periodic stack of amorphous Al₀.₆Si₀.₄O₁.₂₄N₀.₃₁ and 4H-SiC(0001), with two interfaces", "formula": "Al27C120H24N15O66Si138", "method": "Quenched from the melt with the learned potential PET-MAD, and partly relaxed in r²SCAN with the channel's inner planes held. The barriers use this stack's line-up, HSE06 edges for the channel, and dielectric-dependent PBE0 edges for the vibrating glass. The channel is two mirrored halves, whose backs are capped with hydrogen and face each other across a gap.", "check_against_measurements": {"summary": "Barriers for holes were compared with 18 photoemission values from three groups, mostly of simple oxides on GaN. A change of insulator within one group's values was 0.63 eV off, against 1.03 eV for predicting no change, but among the metal oxides alone it was hardly better than predicting no change. Barriers for electrons failed the same check (1.6 eV off, no better than no change), and oxynitrides, the interface's own dipole and the other properties are unchecked.", "properties": {"barrier for holes": {"bar": "missed, with an error in a change of 0.63 eV, where 0.5 was allowed and predicting no change gives 1.03", "least_change_taken_as_resolved": "0.65 eV"}}, "failed": {"barrier for electrons": "an error in a change of 1.63 eV, against a bar of 0.50 and 1.60 for predicting no change"}}, "known_limit": "Against 12 measured cases on GaN and SiC, ten of this method's conduction edges were within about 0.8 eV, as often high as low. MgO's was about 3 eV too low, and that of an oxide of Al and Ti 1.5 eV too high. So a change in the barrier for electrons between insulators was no better than predicting none.", "caveats": ["By our own rule, a cell is partly crystallised if its cations' strongest Bragg peak is over half a perfect crystal's. Glassy ones have 0.15 to 0.4 of it, and some lie between.", "The hybrid's gaps of these glasses can miss those of real films by about 2 eV either way. Silica's is 9.9 eV against a measured 8.9 (Afanas'ev and Stesmans, 2000), and MgO's barriers on GaN are 2.3 eV for holes and 0.1 for electrons, against a measured 1.2 and 2.8 (Supardan and colleagues, 2019)."], "against_photoemission": "This very pair wasn't compared. In the check's Al₂O₃ on 4H-SiC, the insulator's conduction edge over the channel's valence edge is 0.82 eV below one group's measured value, and the barrier for holes is 0.71 eV above one group's measured value. Nitrogen moves the valence edge, and this design may miss by another amount.", "quench_ps": 13.8, "partly_crystallised": false, "strongest_bragg_peak_of_the_cations": 0.316, "barriers_ev": {"electrons": 1.835, "holes": 1.698}, "r2scan_gap_at_one_k_point_ev": 1.683, "largest_force_left_ev_angstrom": 0.111, "structure_from_learned_potential": {"lattice_angstrom": [[9.228, 5.328, 0.0], [-9.228, 5.328, 0.0], [0.0, 0.0, 44.731]], "sites_fractional": [["Si", 0.9996, 0.504, 0.614], ["Si", 0.171, 0.8431, 0.6135], ["Si", 0.9965, 0.9985, 0.6108], ["Si", 0.1717, 0.3379, 0.6128], ["Si", 0.3426, 0.6775, 0.6168], ["Si", 0.3344, 0.1712, 0.6113], ["Si", 0.5012, 0.501, 0.6115], ["Si", 0.6707, 0.837, 0.6122], ["Si", 0.5098, 0.0106, 0.6125], ["Si", 0.6691, 0.3345, 0.6113], ["Si", 0.8342, 0.6659, 0.6115], ["Si", 0.8404, 0.1675, 0.612], ["C", 0.1707, 0.6723, 0.602], ["C", 0.338, 0.005, 0.5992], ["C", 0.1655, 0.1673, 0.5984], ["C", 0.3363, 0.5075, 0.5993], ["C", 0.5035, 0.8392, 0.5996], ["C", 0.5014, 0.3345, 0.5976], ["C", 0.6684, 0.6677, 0.599], ["C", 0.8348, 0.0008, 0.5966], ["C", 0.6742, 0.1712, 0.5978], ["C", 0.835, 0.502, 0.5978], ["C", 0.0013, 0.8335, 0.5985], ["C", 0.0051, 0.3397, 0.5999], ["Si", 0.1678, 0.6675, 0.5576], ["Si", 0.3341, 0.0007, 0.5564], ["Si", 0.1662, 0.1669, 0.5561], ["Si", 0.3336, 0.5021, 0.5568], ["Si", 0.5002, 0.8341, 0.5569], ["Si", 0.5001, 0.3333, 0.5558], ["Si", 0.6668, 0.6667, 0.5563], ["Si", 0.8333, 0.0001, 0.5555], ["Si", 0.6679, 0.167, 0.556], ["Si", 0.8336, 0.5001, 0.5559], ["Si", 0.0001, 0.8329, 0.556], ["Si", 0.001, 0.3348, 0.5568], ["C", 0.1667, 0.5, 0.5424], ["C", 0.3333, 0.8333, 0.5424], ["C", 0.1667, 1.0, 0.5424], ["C", 0.3333, 0.3333, 0.5424], ["C", 0.5, 0.6667, 0.5424], ["C", 0.5, 0.1667, 0.5424], ["C", 0.6667, 0.5, 0.5424], ["C", 0.8333, 0.8333, 0.5424], ["C", 0.6667, 1.0, 0.5424], ["C", 0.8333, 0.3333, 0.5424], ["C", 0.0, 0.6667, 0.5424], ["C", 0.0, 0.1667, 0.5424], ["Si", 0.1667, 0.5, 0.5001], ["Si", 0.3333, 0.8333, 0.5001], ["Si", 0.1667, 1.0, 0.5001], ["Si", 0.3333, 0.3333, 0.5001], ["Si", 0.5, 0.6667, 0.5001], ["Si", 0.5, 0.1667, 0.5001], ["Si", 0.6667, 0.5, 0.5001], ["Si", 0.8333, 0.8333, 0.5001], ["Si", 0.6667, 1.0, 0.5001], ["Si", 0.8333, 0.3333, 0.5001], ["Si", 0.0, 0.6667, 0.5001], ["Si", 0.0, 0.1667, 0.5001], ["C", 0.1667, 0.6667, 0.486], ["C", 0.3333, 0.0, 0.486], ["C", 0.1667, 0.1667, 0.486], ["C", 0.3333, 0.5, 0.486], ["C", 0.5, 0.8333, 0.486], ["C", 0.5, 0.3333, 0.486], ["C", 0.6667, 0.6667, 0.486], ["C", 0.8333, 0.0, 0.486], ["C", 0.6667, 0.1667, 0.486], ["C", 0.8333, 0.5, 0.486], ["C", 0.0, 0.8333, 0.486], ["C", 0.0, 0.3333, 0.486], ["Si", 0.1667, 0.6667, 0.4438], ["Si", 0.3333, 0.0, 0.4438], ["Si", 0.1667, 0.1667, 0.4438], ["Si", 0.3333, 0.5, 0.4438], ["Si", 0.5, 0.8333, 0.4438], ["Si", 0.5, 0.3333, 0.4438], ["Si", 0.6667, 0.6667, 0.4438], ["Si", 0.8333, 0.0, 0.4438], ["Si", 0.6667, 0.1667, 0.4438], ["Si", 0.8333, 0.5, 0.4438], ["Si", 0.0, 0.8333, 0.4438], ["Si", 0.0, 0.3333, 0.4438], ["C", 1.0, 0.5, 0.4298], ["C", 0.1667, 0.8333, 0.4298], ["C", 0.0, 0.0, 0.4298], ["C", 0.1667, 0.3333, 0.4298], ["C", 0.3333, 0.6667, 0.4298], ["C", 0.3333, 0.1667, 0.4298], ["C", 0.5, 0.5, 0.4298], ["C", 0.6667, 0.8333, 0.4298], ["C", 0.5, 1.0, 0.4298], ["C", 0.6667, 0.3333, 0.4298], ["C", 0.8333, 0.6667, 0.4298], ["C", 0.8333, 0.1667, 0.4298], ["Si", 1.0, 0.5, 0.3875], ["Si", 0.1667, 0.8333, 0.3875], ["Si", 0.0, 0.0, 0.3875], ["Si", 0.1667, 0.3333, 0.3875], ["Si", 0.3333, 0.6667, 0.3875], ["Si", 0.3333, 0.1667, 0.3875], ["Si", 0.5, 0.5, 0.3875], ["Si", 0.6667, 0.8333, 0.3875], ["Si", 0.5, 1.0, 0.3875], ["Si", 0.6667, 0.3333, 0.3875], ["Si", 0.8333, 0.6667, 0.3875], ["Si", 0.8333, 0.1667, 0.3875], ["C", 0.1667, 0.6667, 0.3734], ["C", 0.3333, 0.0, 0.3734], ["C", 0.1667, 0.1667, 0.3734], ["C", 0.3333, 0.5, 0.3734], ["C", 0.5, 0.8333, 0.3734], ["C", 0.5, 0.3333, 0.3734], ["C", 0.6667, 0.6667, 0.3734], ["C", 0.8333, 0.0, 0.3734], ["C", 0.6667, 0.1667, 0.3734], ["C", 0.8333, 0.5, 0.3734], ["C", 0.0, 0.8333, 0.3734], ["C", 0.0, 0.3333, 0.3734], ["H", 0.1667, 0.6667, 0.3495], ["H", 0.3333, 0.0, 0.3495], ["H", 0.1667, 0.1667, 0.3495], ["H", 0.3333, 0.5, 0.3495], ["H", 0.5, 0.8333, 0.3495], ["H", 0.5, 0.3333, 0.3495], ["H", 0.6667, 0.6667, 0.3495], ["H", 0.8333, 0.0, 0.3495], ["H", 0.6667, 0.1667, 0.3495], ["H", 0.8333, 0.5, 0.3495], ["H", 0.0, 0.8333, 0.3495], ["H", 0.0, 0.3333, 0.3495], ["Si", 0.0011, 0.5025, 0.0008], ["Si", 0.1654, 0.8358, 0.0001], ["Si", 0.0053, 0.007, 0.0014], ["Si", 0.1669, 0.3362, 0.0001], ["Si", 0.3358, 0.6774, 0.9974], ["Si", 0.33, 0.1674, 0.0003], ["Si", 0.5036, 0.5076, 0.0003], ["Si", 0.6716, 0.8349, 0.0009], ["Si", 0.4986, 0.0112, 0.9963], ["Si", 0.6711, 0.3372, 0.9986], ["Si", 0.8359, 0.6692, 0.0008], ["Si", 0.8373, 0.1726, 0.0016], ["C", 0.1686, 0.6712, 0.0137], ["C", 0.3322, 0.0015, 0.0138], ["C", 0.169, 0.1719, 0.0154], ["C", 0.335, 0.5073, 0.0124], ["C", 0.5044, 0.8417, 0.0114], ["C", 0.5013, 0.3361, 0.0123], ["C", 0.6696, 0.6703, 0.0154], ["C", 0.8351, 0.0037, 0.0141], ["C", 0.6678, 0.1697, 0.013], ["C", 0.834, 0.502, 0.0144], ["C", 0.0015, 0.8377, 0.0143], ["C", 0.0014, 0.3371, 0.0153], ["Si", 0.1674, 0.6675, 0.0561], ["Si", 0.3331, 0.9999, 0.0561], ["Si", 0.1672, 0.1676, 0.0569], ["Si", 0.3335, 0.5018, 0.0556], ["Si", 0.5005, 0.8351, 0.0552], ["Si", 0.5004, 0.3338, 0.0557], ["Si", 0.6671, 0.6672, 0.0569], ["Si", 0.8334, 0.0005, 0.0567], ["Si", 0.6664, 0.1669, 0.0559], ["Si", 0.833, 0.4998, 0.0564], ["Si", 0.0005, 0.834, 0.0565], ["Si", 0.0002, 0.3341, 0.0569], ["C", 0.1667, 0.5, 0.0702], ["C", 0.3333, 0.8333, 0.0702], ["C", 0.1667, 1.0, 0.0702], ["C", 0.3333, 0.3333, 0.0702], ["C", 0.5, 0.6667, 0.0702], ["C", 0.5, 0.1667, 0.0702], ["C", 0.6667, 0.5, 0.0702], ["C", 0.8333, 0.8333, 0.0702], ["C", 0.6667, 1.0, 0.0702], ["C", 0.8333, 0.3333, 0.0702], ["C", 0.0, 0.6667, 0.0702], ["C", 0.0, 0.1667, 0.0702], ["Si", 0.1667, 0.5, 0.1126], ["Si", 0.3333, 0.8333, 0.1126], ["Si", 0.1667, 1.0, 0.1126], ["Si", 0.3333, 0.3333, 0.1126], ["Si", 0.5, 0.6667, 0.1126], ["Si", 0.5, 0.1667, 0.1126], ["Si", 0.6667, 0.5, 0.1126], ["Si", 0.8333, 0.8333, 0.1126], ["Si", 0.6667, 1.0, 0.1126], ["Si", 0.8333, 0.3333, 0.1126], ["Si", 0.0, 0.6667, 0.1126], ["Si", 0.0, 0.1667, 0.1126], ["C", 0.1667, 0.6667, 0.1267], ["C", 0.3333, 0.0, 0.1267], ["C", 0.1667, 0.1667, 0.1267], ["C", 0.3333, 0.5, 0.1267], ["C", 0.5, 0.8333, 0.1267], ["C", 0.5, 0.3333, 0.1267], ["C", 0.6667, 0.6667, 0.1267], ["C", 0.8333, 0.0, 0.1267], ["C", 0.6667, 0.1667, 0.1267], ["C", 0.8333, 0.5, 0.1267], ["C", 0.0, 0.8333, 0.1267], ["C", 0.0, 0.3333, 0.1267], ["Si", 0.1667, 0.6667, 0.1689], ["Si", 0.3333, 0.0, 0.1689], ["Si", 0.1667, 0.1667, 0.1689], ["Si", 0.3333, 0.5, 0.1689], ["Si", 0.5, 0.8333, 0.1689], ["Si", 0.5, 0.3333, 0.1689], ["Si", 0.6667, 0.6667, 0.1689], ["Si", 0.8333, 0.0, 0.1689], ["Si", 0.6667, 0.1667, 0.1689], ["Si", 0.8333, 0.5, 0.1689], ["Si", 0.0, 0.8333, 0.1689], ["Si", 0.0, 0.3333, 0.1689], ["C", 1.0, 0.5, 0.1828], ["C", 0.1667, 0.8333, 0.1828], ["C", 0.0, 0.0, 0.1828], ["C", 0.1667, 0.3333, 0.1828], ["C", 0.3333, 0.6667, 0.1828], ["C", 0.3333, 0.1667, 0.1828], ["C", 0.5, 0.5, 0.1828], ["C", 0.6667, 0.8333, 0.1828], ["C", 0.5, 1.0, 0.1828], ["C", 0.6667, 0.3333, 0.1828], ["C", 0.8333, 0.6667, 0.1828], ["C", 0.8333, 0.1667, 0.1828], ["Si", 1.0, 0.5, 0.2252], ["Si", 0.1667, 0.8333, 0.2252], ["Si", 0.0, 0.0, 0.2252], ["Si", 0.1667, 0.3333, 0.2252], ["Si", 0.3333, 0.6667, 0.2252], ["Si", 0.3333, 0.1667, 0.2252], ["Si", 0.5, 0.5, 0.2252], ["Si", 0.6667, 0.8333, 0.2252], ["Si", 0.5, 1.0, 0.2252], ["Si", 0.6667, 0.3333, 0.2252], ["Si", 0.8333, 0.6667, 0.2252], ["Si", 0.8333, 0.1667, 0.2252], ["C", 0.1667, 0.6667, 0.2393], ["C", 0.3333, 0.0, 0.2393], ["C", 0.1667, 0.1667, 0.2393], ["C", 0.3333, 0.5, 0.2393], ["C", 0.5, 0.8333, 0.2393], ["C", 0.5, 0.3333, 0.2393], ["C", 0.6667, 0.6667, 0.2393], ["C", 0.8333, 0.0, 0.2393], ["C", 0.6667, 0.1667, 0.2393], ["C", 0.8333, 0.5, 0.2393], ["C", 0.0, 0.8333, 0.2393], ["C", 0.0, 0.3333, 0.2393], ["H", 0.1667, 0.6667, 0.2632], ["H", 0.3333, 0.0, 0.2632], ["H", 0.1667, 0.1667, 0.2632], ["H", 0.3333, 0.5, 0.2632], ["H", 0.5, 0.8333, 0.2632], ["H", 0.5, 0.3333, 0.2632], ["H", 0.6667, 0.6667, 0.2632], ["H", 0.8333, 0.0, 0.2632], ["H", 0.6667, 0.1667, 0.2632], ["H", 0.8333, 0.5, 0.2632], ["H", 0.0, 0.8333, 0.2632], ["H", 0.0, 0.3333, 0.2632], ["O", 0.6073, 0.6175, 0.7842], ["O", 0.622, 0.6259, 0.7198], ["Al", 0.9908, 0.6554, 0.9453], ["O", 0.7336, 0.1876, 0.6916], ["Al", 0.3619, 0.9213, 0.8697], ["N", 0.8347, 0.6649, 0.9626], ["N", 0.7987, 0.2416, 0.7534], ["Al", 0.2901, 0.9846, 0.939], ["O", 0.3422, 0.7104, 0.9614], ["N", 0.1391, 0.4772, 0.7642], ["Si", 0.5162, 0.4425, 0.7768], ["N", 0.0434, 0.1629, 0.7427], ["O", 0.8263, 0.2847, 0.8636], ["Al", 0.4171, 0.5145, 0.7196], ["Si", 0.9986, 0.7331, 0.8753], ["Al", 0.6875, 0.8211, 0.7202], ["O", 0.869, 0.945, 0.7027], ["O", 0.419, 0.7937, 0.8638], ["O", 0.0584, 0.9134, 0.7448], ["Al", 0.8687, 0.4241, 0.8384], ["O", 0.9705, 0.972, 0.6479], ["Al", 0.5748, 0.8047, 0.879], ["O", 0.5844, 0.673, 0.859], ["O", 0.0861, 0.6906, 0.7993], ["O", 0.1831, 0.4213, 0.8635], ["N", 0.4801, 0.0401, 0.959], ["O", 0.3769, 0.9174, 0.8236], ["Al", 0.7256, 0.5388, 0.7291], ["O", 0.1825, 0.0131, 0.809], ["O", 0.6218, 0.4032, 0.7558], ["O", 0.0049, 0.0229, 0.9645], ["O", 0.2993, 0.1486, 0.964], ["O", 0.3274, 0.8657, 0.6928], ["O", 0.3631, 0.6996, 0.6532], ["Al", 0.1786, 0.3228, 0.7672], ["O", 0.5405, 0.1121, 0.8708], ["O", 0.1425, 0.0218, 0.6943], ["N", 0.8778, 0.7892, 0.8731], ["O", 0.784, 0.4627, 0.7006], ["O", 0.222, 0.2923, 0.9079], ["Si", 0.6049, 0.184, 0.6725], ["O", 0.68, 0.1756, 0.8109], ["Al", 0.8468, 0.3202, 0.7167], ["Al", 0.0115, 0.8557, 0.67], ["O", 0.3308, 0.1873, 0.6486], ["O", 0.8445, 0.6554, 0.6498], ["O", 0.5303, 0.5411, 0.9644], ["Al", 0.1963, 0.8637, 0.8197], ["N", 0.0401, 0.1047, 0.854], ["Si", 0.7095, 0.1406, 0.8805], ["N", 0.9994, 0.4952, 0.9626], ["Al", 0.8441, 0.006, 0.9472], ["O", 0.9421, 0.5981, 0.8519], ["Al", 0.8652, 0.1178, 0.762], ["Al", 0.0176, 0.028, 0.8132], ["O", 0.7043, 0.1645, 0.9166], ["Al", 0.0893, 0.2946, 0.8362], ["Si", 0.3419, 0.3401, 0.6628], ["Si", 0.6835, 0.6569, 0.9483], ["O", 0.1431, 0.7061, 0.7376], ["O", 0.4697, 0.3253, 0.8023], ["Al", 0.7204, 0.0455, 0.8227], ["O", 0.1689, 0.8803, 0.65], ["Al", 0.3071, 0.2045, 0.8203], ["O", 0.1676, 0.8482, 0.8604], ["Si", 0.1828, 0.4217, 0.8988], ["O", 0.1528, 0.8288, 0.9625], ["Al", 0.4304, 0.7827, 0.8248], ["Si", 0.1353, 0.5531, 0.7971], ["Si", 0.3737, 0.7463, 0.9255], ["Si", 0.3964, 0.763, 0.6891], ["Al", 0.693, 0.6162, 0.8761], ["N", 0.3239, 0.617, 0.7136], ["O", 0.8774, 0.0829, 0.8012], ["N", 0.8747, 0.8211, 0.8029], ["Si", 0.5941, 0.1902, 0.9385], ["O", 0.5704, 0.8478, 0.6982], ["O", 0.8784, 0.6421, 0.7534], ["O", 0.7051, 0.8305, 0.963], ["N", 0.1457, 0.3211, 0.9625], ["Si", 0.0249, 0.7543, 0.7336], ["O", 0.0205, 0.4175, 0.8194], ["Al", 0.1709, 0.1755, 0.9419], ["O", 0.5236, 0.0432, 0.6487], ["O", 0.8577, 0.1772, 0.9634], ["Si", 0.511, 0.26, 0.8779], ["N", 0.1719, 0.2518, 0.8046], ["O", 0.6617, 0.6318, 0.9141], ["O", 0.3774, 0.4227, 0.7558], ["O", 0.8016, 0.4647, 0.8036], ["O", 0.6861, 0.844, 0.648], ["O", 0.9733, 0.5068, 0.6507], ["O", 0.9629, 0.7365, 0.7001], ["O", 0.2817, 0.5853, 0.911], ["Si", 0.0124, 0.3519, 0.9496], ["O", 0.485, 0.4785, 0.6479], ["Al", 0.8952, 0.6572, 0.796], ["O", 0.5416, 0.8174, 0.9168], ["Al", 0.1926, 0.1459, 0.8819], ["N", 0.7187, 0.9967, 0.8644], ["O", 0.6772, 0.3269, 0.9618], ["O", 0.8559, 0.1507, 0.6473], ["O", 0.7355, 0.8889, 0.7573], ["O", 0.4706, 0.1615, 0.6925], ["Al", 0.7166, 0.2978, 0.7819], ["Al", 0.8852, 0.9668, 0.8757], ["Al", 0.8238, 0.9948, 0.6658], ["O", 0.2959, 0.6292, 0.8099], ["O", 0.9008, 0.0322, 0.9119], ["O", 0.1964, 0.3349, 0.6491], ["O", 0.0195, 0.6822, 0.908], ["O", 0.4995, 0.2309, 0.915], ["N", 0.6797, 0.3414, 0.6497], ["N", 0.3528, 0.1967, 0.8599], ["Al", 0.3079, 0.0115, 0.6811], ["O", 0.6392, 0.4229, 0.8703], ["O", 0.6113, 0.8545, 0.8086], ["Si", 0.8239, 0.4949, 0.6643], ["O", 0.3584, 0.3612, 0.6977], ["Si", 0.1574, 0.5594, 0.7304], ["Si", 0.0424, 0.0293, 0.723], ["Si", 0.713, 0.7941, 0.7903], ["O", 0.3264, 0.869, 0.912], ["O", 0.1885, 0.0454, 0.9154], ["O", 0.0207, 0.3591, 0.9137], ["O", 0.0244, 0.449, 0.7095]]}, "structure_after_r2scan": {"lattice_angstrom": [[9.228, 5.328, 0.0], [-9.228, 5.328, 0.0], [0.0, 0.0, 44.731]], "sites_fractional": [["Si", 0.996, 0.4993, 0.6142], ["Si", 0.1687, 0.8383, 0.6134], ["Si", 0.9945, 0.9941, 0.6109], ["Si", 0.1681, 0.3333, 0.6128], ["Si", 0.338, 0.6706, 0.6166], ["Si", 0.3311, 0.1671, 0.6111], ["Si", 0.4974, 0.4963, 0.6119], ["Si", 0.6669, 0.8329, 0.6125], ["Si", 0.5054, 0.0047, 0.6121], ["Si", 0.665, 0.3288, 0.6115], ["Si", 0.8304, 0.6606, 0.6115], ["Si", 0.8383, 0.1631, 0.6125], ["C", 0.1676, 0.6678, 0.6019], ["C", 0.3348, 0.0011, 0.5989], ["C", 0.1624, 0.1633, 0.5982], ["C", 0.3334, 0.503, 0.5992], ["C", 0.4998, 0.834, 0.5996], ["C", 0.4991, 0.3312, 0.5976], ["C", 0.6652, 0.6639, 0.5993], ["C", 0.8324, 0.9967, 0.5968], ["C", 0.6714, 0.1663, 0.598], ["C", 0.8316, 0.4973, 0.5978], ["C", 0.9987, 0.8291, 0.5985], ["C", 0.002, 0.3358, 0.6], ["Si", 0.1671, 0.6666, 0.5577], ["Si", 0.3335, 0.0, 0.5564], ["Si", 0.1654, 0.166, 0.5561], ["Si", 0.3332, 0.5012, 0.5569], ["Si", 0.4997, 0.8331, 0.557], ["Si", 0.4999, 0.3328, 0.5559], ["Si", 0.6662, 0.6659, 0.5565], ["Si", 0.8329, 0.9994, 0.5557], ["Si", 0.6678, 0.1664, 0.5562], ["Si", 0.8329, 0.4992, 0.5561], ["Si", 0.9996, 0.8321, 0.5562], ["Si", 0.0004, 0.3341, 0.557], ["C", 0.1667, 0.5, 0.5424], ["C", 0.3333, 0.8333, 0.5424], ["C", 0.1667, 1.0, 0.5424], ["C", 0.3333, 0.3333, 0.5424], ["C", 0.5, 0.6667, 0.5424], ["C", 0.5, 0.1667, 0.5424], ["C", 0.6667, 0.5, 0.5424], ["C", 0.8333, 0.8333, 0.5424], ["C", 0.6667, 1.0, 0.5424], ["C", 0.8333, 0.3333, 0.5424], ["C", 0.0, 0.6667, 0.5424], ["C", 0.0, 0.1667, 0.5424], ["Si", 0.1667, 0.5, 0.5001], ["Si", 0.3333, 0.8333, 0.5001], ["Si", 0.1667, 1.0, 0.5001], ["Si", 0.3333, 0.3333, 0.5001], ["Si", 0.5, 0.6667, 0.5001], ["Si", 0.5, 0.1667, 0.5001], ["Si", 0.6667, 0.5, 0.5001], ["Si", 0.8333, 0.8333, 0.5001], ["Si", 0.6667, 1.0, 0.5001], ["Si", 0.8333, 0.3333, 0.5001], ["Si", 0.0, 0.6667, 0.5001], ["Si", 0.0, 0.1667, 0.5001], ["C", 0.1667, 0.6667, 0.486], ["C", 0.3333, 0.0, 0.486], ["C", 0.1667, 0.1667, 0.486], ["C", 0.3333, 0.5, 0.486], ["C", 0.5, 0.8333, 0.486], ["C", 0.5, 0.3333, 0.486], ["C", 0.6667, 0.6667, 0.486], ["C", 0.8333, 0.0, 0.486], ["C", 0.6667, 0.1667, 0.486], ["C", 0.8333, 0.5, 0.486], ["C", 0.0, 0.8333, 0.486], ["C", 0.0, 0.3333, 0.486], ["Si", 0.1667, 0.6667, 0.4438], ["Si", 0.3333, 0.0, 0.4438], ["Si", 0.1667, 0.1667, 0.4438], ["Si", 0.3333, 0.5, 0.4438], ["Si", 0.5, 0.8333, 0.4438], ["Si", 0.5, 0.3333, 0.4438], ["Si", 0.6667, 0.6667, 0.4438], ["Si", 0.8333, 0.0, 0.4438], ["Si", 0.6667, 0.1667, 0.4438], ["Si", 0.8333, 0.5, 0.4438], ["Si", 0.0, 0.8333, 0.4438], ["Si", 0.0, 0.3333, 0.4438], ["C", 1.0, 0.5, 0.4298], ["C", 0.1667, 0.8333, 0.4298], ["C", 0.0, 0.0, 0.4298], ["C", 0.1667, 0.3333, 0.4298], ["C", 0.3333, 0.6667, 0.4298], ["C", 0.3333, 0.1667, 0.4298], ["C", 0.5, 0.5, 0.4298], ["C", 0.6667, 0.8333, 0.4298], ["C", 0.5, 1.0, 0.4298], ["C", 0.6667, 0.3333, 0.4298], ["C", 0.8333, 0.6667, 0.4298], ["C", 0.8333, 0.1667, 0.4298], ["Si", 1.0, 0.5, 0.3875], ["Si", 0.1667, 0.8333, 0.3875], ["Si", 0.0, 0.0, 0.3875], ["Si", 0.1667, 0.3333, 0.3875], ["Si", 0.3333, 0.6667, 0.3875], ["Si", 0.3333, 0.1667, 0.3875], ["Si", 0.5, 0.5, 0.3875], ["Si", 0.6667, 0.8333, 0.3875], ["Si", 0.5, 1.0, 0.3875], ["Si", 0.6667, 0.3333, 0.3875], ["Si", 0.8333, 0.6667, 0.3875], ["Si", 0.8333, 0.1667, 0.3875], ["C", 0.1667, 0.6667, 0.3734], ["C", 0.3333, 0.0, 0.3734], ["C", 0.1667, 0.1667, 0.3734], ["C", 0.3333, 0.5, 0.3734], ["C", 0.5, 0.8333, 0.3734], ["C", 0.5, 0.3333, 0.3734], ["C", 0.6667, 0.6667, 0.3734], ["C", 0.8333, 0.0, 0.3734], ["C", 0.6667, 0.1667, 0.3734], ["C", 0.8333, 0.5, 0.3734], ["C", 0.0, 0.8333, 0.3734], ["C", 0.0, 0.3333, 0.3734], ["H", 0.1667, 0.6667, 0.3495], ["H", 0.3333, 0.0, 0.3495], ["H", 0.1667, 0.1667, 0.3495], ["H", 0.3333, 0.5, 0.3495], ["H", 0.5, 0.8333, 0.3495], ["H", 0.5, 0.3333, 0.3495], ["H", 0.6667, 0.6667, 0.3495], ["H", 0.8333, 0.0, 0.3495], ["H", 0.6667, 0.1667, 0.3495], ["H", 0.8333, 0.5, 0.3495], ["H", 0.0, 0.8333, 0.3495], ["H", 0.0, 0.3333, 0.3495], ["Si", 0.9986, 0.4971, 0.0009], ["Si", 0.1627, 0.8306, 0.0002], ["Si", 0.0025, 0.0021, 0.0016], ["Si", 0.1647, 0.3314, 0.0], ["Si", 0.3327, 0.6709, 0.9977], ["Si", 0.3276, 0.1626, 0.0004], ["Si", 0.5011, 0.5028, 0.0007], ["Si", 0.6679, 0.8292, 0.001], ["Si", 0.4945, 0.0039, 0.9968], ["Si", 0.6674, 0.331, 0.9982], ["Si", 0.8329, 0.6644, 0.0008], ["Si", 0.834, 0.1675, 0.0018], ["C", 0.1663, 0.6665, 0.0138], ["C", 0.3295, 0.997, 0.014], ["C", 0.1668, 0.1676, 0.0154], ["C", 0.3326, 0.5025, 0.0126], ["C", 0.5014, 0.8362, 0.0116], ["C", 0.4992, 0.3319, 0.0123], ["C", 0.6673, 0.666, 0.0155], ["C", 0.8323, 0.9991, 0.0142], ["C", 0.6651, 0.1649, 0.0131], ["C", 0.8314, 0.4972, 0.0142], ["C", 0.999, 0.8334, 0.0144], ["C", 0.9992, 0.3323, 0.0153], ["Si", 0.1669, 0.6667, 0.056], ["Si", 0.3324, 0.9989, 0.056], ["Si", 0.1668, 0.1669, 0.0568], ["Si", 0.3329, 0.5007, 0.0556], ["Si", 0.5001, 0.834, 0.0552], ["Si", 0.5, 0.3329, 0.0556], ["Si", 0.6669, 0.6665, 0.0569], ["Si", 0.8328, 0.9997, 0.0566], ["Si", 0.666, 0.1661, 0.0558], ["Si", 0.8324, 0.4988, 0.0562], ["Si", 0.0001, 0.8334, 0.0564], ["Si", 0.9998, 0.3333, 0.0568], ["C", 0.1667, 0.5, 0.0702], ["C", 0.3333, 0.8333, 0.0702], ["C", 0.1667, 1.0, 0.0702], ["C", 0.3333, 0.3333, 0.0702], ["C", 0.5, 0.6667, 0.0702], ["C", 0.5, 0.1667, 0.0702], ["C", 0.6667, 0.5, 0.0702], ["C", 0.8333, 0.8333, 0.0702], ["C", 0.6667, 1.0, 0.0702], ["C", 0.8333, 0.3333, 0.0702], ["C", 0.0, 0.6667, 0.0702], ["C", 0.0, 0.1667, 0.0702], ["Si", 0.1667, 0.5, 0.1126], ["Si", 0.3333, 0.8333, 0.1126], ["Si", 0.1667, 1.0, 0.1126], ["Si", 0.3333, 0.3333, 0.1126], ["Si", 0.5, 0.6667, 0.1126], ["Si", 0.5, 0.1667, 0.1126], ["Si", 0.6667, 0.5, 0.1126], ["Si", 0.8333, 0.8333, 0.1126], ["Si", 0.6667, 1.0, 0.1126], ["Si", 0.8333, 0.3333, 0.1126], ["Si", 0.0, 0.6667, 0.1126], ["Si", 0.0, 0.1667, 0.1126], ["C", 0.1667, 0.6667, 0.1267], ["C", 0.3333, 0.0, 0.1267], ["C", 0.1667, 0.1667, 0.1267], ["C", 0.3333, 0.5, 0.1267], ["C", 0.5, 0.8333, 0.1267], ["C", 0.5, 0.3333, 0.1267], ["C", 0.6667, 0.6667, 0.1267], ["C", 0.8333, 0.0, 0.1267], ["C", 0.6667, 0.1667, 0.1267], ["C", 0.8333, 0.5, 0.1267], ["C", 0.0, 0.8333, 0.1267], ["C", 0.0, 0.3333, 0.1267], ["Si", 0.1667, 0.6667, 0.1689], ["Si", 0.3333, 0.0, 0.1689], ["Si", 0.1667, 0.1667, 0.1689], ["Si", 0.3333, 0.5, 0.1689], ["Si", 0.5, 0.8333, 0.1689], ["Si", 0.5, 0.3333, 0.1689], ["Si", 0.6667, 0.6667, 0.1689], ["Si", 0.8333, 0.0, 0.1689], ["Si", 0.6667, 0.1667, 0.1689], ["Si", 0.8333, 0.5, 0.1689], ["Si", 0.0, 0.8333, 0.1689], ["Si", 0.0, 0.3333, 0.1689], ["C", 1.0, 0.5, 0.1828], ["C", 0.1667, 0.8333, 0.1828], ["C", 0.0, 0.0, 0.1828], ["C", 0.1667, 0.3333, 0.1828], ["C", 0.3333, 0.6667, 0.1828], ["C", 0.3333, 0.1667, 0.1828], ["C", 0.5, 0.5, 0.1828], ["C", 0.6667, 0.8333, 0.1828], ["C", 0.5, 1.0, 0.1828], ["C", 0.6667, 0.3333, 0.1828], ["C", 0.8333, 0.6667, 0.1828], ["C", 0.8333, 0.1667, 0.1828], ["Si", 1.0, 0.5, 0.2252], ["Si", 0.1667, 0.8333, 0.2252], ["Si", 0.0, 0.0, 0.2252], ["Si", 0.1667, 0.3333, 0.2252], ["Si", 0.3333, 0.6667, 0.2252], ["Si", 0.3333, 0.1667, 0.2252], ["Si", 0.5, 0.5, 0.2252], ["Si", 0.6667, 0.8333, 0.2252], ["Si", 0.5, 1.0, 0.2252], ["Si", 0.6667, 0.3333, 0.2252], ["Si", 0.8333, 0.6667, 0.2252], ["Si", 0.8333, 0.1667, 0.2252], ["C", 0.1667, 0.6667, 0.2393], ["C", 0.3333, 0.0, 0.2393], ["C", 0.1667, 0.1667, 0.2393], ["C", 0.3333, 0.5, 0.2393], ["C", 0.5, 0.8333, 0.2393], ["C", 0.5, 0.3333, 0.2393], ["C", 0.6667, 0.6667, 0.2393], ["C", 0.8333, 0.0, 0.2393], ["C", 0.6667, 0.1667, 0.2393], ["C", 0.8333, 0.5, 0.2393], ["C", 0.0, 0.8333, 0.2393], ["C", 0.0, 0.3333, 0.2393], ["H", 0.1667, 0.6667, 0.2632], ["H", 0.3333, 0.0, 0.2632], ["H", 0.1667, 0.1667, 0.2632], ["H", 0.3333, 0.5, 0.2632], ["H", 0.5, 0.8333, 0.2632], ["H", 0.5, 0.3333, 0.2632], ["H", 0.6667, 0.6667, 0.2632], ["H", 0.8333, 0.0, 0.2632], ["H", 0.6667, 0.1667, 0.2632], ["H", 0.8333, 0.5, 0.2632], ["H", 0.0, 0.8333, 0.2632], ["H", 0.0, 0.3333, 0.2632], ["O", 0.5895, 0.5844, 0.7842], ["O", 0.6062, 0.5998, 0.7201], ["Al", 0.9856, 0.6461, 0.9454], ["O", 0.7173, 0.1644, 0.6913], ["Al", 0.3465, 0.894, 0.869], ["N", 0.8304, 0.6576, 0.9625], ["N", 0.7814, 0.2058, 0.7538], ["Al", 0.287, 0.9724, 0.9388], ["O", 0.3352, 0.6969, 0.9617], ["N", 0.1222, 0.4463, 0.7638], ["Si", 0.4972, 0.4094, 0.7765], ["N", 0.0267, 0.132, 0.7434], ["O", 0.8093, 0.2547, 0.8628], ["Al", 0.4014, 0.4897, 0.7201], ["Si", 0.983, 0.7073, 0.8753], ["Al", 0.6737, 0.7945, 0.7197], ["O", 0.8565, 0.9213, 0.7025], ["O", 0.403, 0.765, 0.8638], ["O", 0.0408, 0.8817, 0.7446], ["Al", 0.8598, 0.3987, 0.8386], ["O", 0.9675, 0.963, 0.6481], ["Al", 0.5578, 0.7738, 0.8791], ["O", 0.5644, 0.6393, 0.8596], ["O", 0.0682, 0.6574, 0.7992], ["O", 0.1672, 0.3976, 0.8636], ["N", 0.4736, 0.0272, 0.9594], ["O", 0.3579, 0.8838, 0.8233], ["Al", 0.7052, 0.5084, 0.7293], ["O", 0.1641, 0.9817, 0.8092], ["O", 0.6017, 0.3725, 0.7551], ["O", 0.001, 0.0166, 0.9647], ["O", 0.2958, 0.1411, 0.9642], ["O", 0.3134, 0.8413, 0.6939], ["O", 0.3538, 0.6847, 0.6531], ["Al", 0.1611, 0.2915, 0.7674], ["O", 0.5245, 0.0833, 0.8711], ["O", 0.1315, 0.9996, 0.695], ["N", 0.8627, 0.7638, 0.8733], ["O", 0.7723, 0.4452, 0.7006], ["O", 0.2089, 0.2709, 0.9078], ["Si", 0.5934, 0.1702, 0.6721], ["O", 0.6538, 0.1323, 0.8107], ["Al", 0.8316, 0.287, 0.7176], ["Al", 0.0018, 0.8373, 0.6693], ["O", 0.3262, 0.183, 0.6479], ["O", 0.8389, 0.6472, 0.6498], ["O", 0.5267, 0.5346, 0.9649], ["Al", 0.1777, 0.8318, 0.8193], ["N", 0.0258, 0.0784, 0.8545], ["Si", 0.6938, 0.1123, 0.8803], ["N", 0.9956, 0.4872, 0.9626], ["Al", 0.8396, 0.9976, 0.9476], ["O", 0.9236, 0.5697, 0.8524], ["Al", 0.8468, 0.0805, 0.7623], ["Al", 0.9997, 0.996, 0.8137], ["O", 0.6935, 0.1456, 0.9162], ["Al", 0.0773, 0.267, 0.8366], ["Si", 0.3348, 0.331, 0.6625], ["Si", 0.6787, 0.6476, 0.9482], ["O", 0.1247, 0.6738, 0.7377], ["O", 0.4519, 0.2917, 0.802], ["Al", 0.7029, 0.01, 0.8229], ["O", 0.165, 0.8706, 0.65], ["Al", 0.2896, 0.1733, 0.8203], ["O", 0.1515, 0.8187, 0.8601], ["Si", 0.1703, 0.4006, 0.8987], ["O", 0.1477, 0.8194, 0.9627], ["Al", 0.412, 0.75, 0.8247], ["Si", 0.1194, 0.5219, 0.7968], ["Si", 0.3617, 0.7259, 0.9257], ["Si", 0.381, 0.7374, 0.6895], ["Al", 0.6785, 0.5891, 0.8765], ["N", 0.3053, 0.5885, 0.7132], ["O", 0.8592, 0.0465, 0.8016], ["N", 0.8568, 0.7866, 0.8028], ["Si", 0.5866, 0.1741, 0.9386], ["O", 0.5522, 0.8186, 0.6993], ["O", 0.8613, 0.6118, 0.7526], ["O", 0.7011, 0.8236, 0.9632], ["N", 0.1409, 0.3125, 0.9624], ["Si", 0.0086, 0.7236, 0.7329], ["O", 0.0054, 0.3876, 0.8193], ["Al", 0.1655, 0.1631, 0.9425], ["O", 0.5148, 0.0313, 0.6483], ["O", 0.8529, 0.1693, 0.9635], ["Si", 0.4944, 0.231, 0.878], ["N", 0.1564, 0.2226, 0.8049], ["O", 0.6514, 0.6133, 0.9144], ["O", 0.3594, 0.3928, 0.7558], ["O", 0.7853, 0.4298, 0.8035], ["O", 0.6816, 0.8408, 0.6483], ["O", 0.9681, 0.4998, 0.6509], ["O", 0.9587, 0.7146, 0.6986], ["O", 0.2703, 0.5629, 0.9116], ["Si", 0.0075, 0.3434, 0.9498], ["O", 0.4789, 0.4721, 0.6483], ["Al", 0.8761, 0.623, 0.7954], ["O", 0.5287, 0.7928, 0.9168], ["Al", 0.1773, 0.1198, 0.8825], ["N", 0.7022, 0.9664, 0.8649], ["O", 0.6698, 0.3143, 0.9612], ["O", 0.8576, 0.1456, 0.6478], ["O", 0.7203, 0.8586, 0.7572], ["O", 0.457, 0.1415, 0.6923], ["Al", 0.7004, 0.2593, 0.7828], ["Al", 0.8706, 0.9413, 0.8764], ["Al", 0.8241, 0.9873, 0.6656], ["O", 0.2791, 0.5953, 0.81], ["O", 0.8864, 0.011, 0.912], ["O", 0.1911, 0.3303, 0.649], ["O", 0.0087, 0.6595, 0.9079], ["O", 0.482, 0.2017, 0.9152], ["N", 0.6744, 0.331, 0.65], ["N", 0.3362, 0.1659, 0.8601], ["Al", 0.2956, 0.9866, 0.6826], ["O", 0.6225, 0.3949, 0.8716], ["O", 0.5932, 0.8193, 0.8087], ["Si", 0.8186, 0.4843, 0.665], ["O", 0.3461, 0.3401, 0.6975], ["Si", 0.1396, 0.5284, 0.7301], ["Si", 0.0286, 0.0014, 0.7233], ["Si", 0.696, 0.761, 0.7903], ["O", 0.3158, 0.8484, 0.9121], ["O", 0.1775, 0.0265, 0.9164], ["O", 0.0089, 0.3403, 0.9139], ["O", 0.0063, 0.4169, 0.7093]]}, "definitions": "The barrier for holes is the channel's valence edge less the insulator's, and that for electrons is the insulator's conduction edge less the channel's. By our own rule, the glass's valence edge passes over one filled level for every 20 anions, which in oxides usually puts it 0.2 to 0.7 eV under the highest, and with nitrogen can put it further. Its conduction edge passes over up to as many empty levels that are spread over fewer than ten atoms.", "run_times": ["r²SCAN and HSE06 on the channel's crystal (8 atoms): 8 s on 16 vCPUs (Intel Xeon).", "melt, quench and vibrations of the glass with PET-MAD, 6 runs (122 atoms): 1,473 to 1,569 s each on 4 vCPUs (Intel Xeon).", "r²SCAN relaxation of the glass in the DFT code, 6 runs (122 atoms): 117 to 403 s each on 16 vCPUs (AMD EPYC, Intel Xeon).", "levels of the glass in the DFT code, once with HSE06 and twice with dielectric-dependent PBE0, 6 runs (122 atoms): 204 to 504 s each on 16 vCPUs (Intel Xeon).", "melt and quench of the insulator on the channel with PET-MAD, 10 runs (294 atoms): 1,216 to 2,300 s each on 16 vCPUs (AMD EPYC, Intel Xeon).", "r²SCAN relaxation of the stack in the DFT code, 10 runs (390 atoms): 156 to 381 s each on 16 vCPUs (AMD EPYC, Intel Xeon)."]}